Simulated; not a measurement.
{"material": "amorphous SiO₂/largely crystalline HfO₂ with an oxide layer of Pm, at 3.6×10¹⁴ cations/cm²", "family": "thinner and thicker dipole layers between amorphous silica and largely crystalline hafnia", "design": {"dopant": "Pm", "codopant": null, "share": 50, "cations": 4}, "added_cations_1e14_per_cm2": {"Pm": 3.63}, "method": "Learned potentials made this structure. NEP89 quenched the two films, and PET-MAD relaxed them, and then, with every mass set to 25 u, melted the middle of the stack at 5000 K, held it at 3200 K for 4.5 ps, cooled it to 1400 K in 9 ps and then to 100 K, and relaxed it. r²SCAN in our DFT code at 500 eV (PAW, Γ point, dipole correction) then relaxed it for up to 12 steps, towards 0.12 eV/Å. Atoms tagged 0 stayed where the potentials put them, and those tagged 2 moved as one body. The undoped stacks' and crystalline oxides' values were calculated beforehand in our DFT code, with the same PAW files. A threshold shift is the vacuum step of a blank, which is the same stack with a layer of HfO₂, less this stack's. The learned potential is poor for open 4f shells, so it melted La in place of Pm, and only the DFT relaxation tells the two apart. There Pm is trivalent, with its 4f electrons held in the core, so their levels are left out of the gap. The blank's layer has as many cations as this one. What HSE06 adds to the blank is taken from a blank with eight. No cell was tested for whether bonds still join the silica to the hafnia.", "check_against_measurements": "At this dose the method failed its check. With La, Al and Y, mean shifts from the blank were 0.165 V off, where predicting no shift gives 0.166, though the three came out in the measured order. From the stack with no layer, which wasn't the check's zero, they were 0.05 V off. The measured values were interpolated or scaled from other doses, and the other elements and quantities are unchecked at this one. No measured shift was compared for Pm.", "limits": "There is no silicon channel, gate metal or fixed charge, and the layer was put at the interface by hand. The potentials have no explicit long-range electrostatics. PET-MAD's energies favour large dipoles more than r²SCAN's do, so it probably exaggerates differences between layers. The slab's free faces can set its gap. The melt's height is fixed by an assumed volume for each oxide, which the added thickness mostly repeats.", "note": "This is one small glass. Its step scatters from glass to glass by 0.6 to 1.2 V, depending on the layer, so only the mean of many is a prediction. A state's shares are as our DFT code divides it among the atoms, and another division would give other shares.", "caution": "Some of these results are doubtful; see the notes after them.", "zero_of_the_shifts": "The blank only adds HfO₂ to HfO₂, which should shift nothing, yet its vacuum step lies 0.21 ± 0.05 V from that of the stack with no layer, for an unknown cause. So the zero of these shifts is unsure by about that much, and those from the blank were mostly more negative than the measured ones.", "threshold_shift_of_all_cells_V": {"mean": -0.421, "standard_error": 0.082, "cells": 128, "mean_from_the_stack_with_no_layer": -0.207}, "r2SCAN": {"vacuum_step_hafnia_less_silica_eV": -0.978, "slab_gap_eV": 4.086, "highest_filled_state_shares": {"Si": 0.0, "O": 0.94, "Hf": 0.04, "Pm": 0.01}, "lowest_empty_state_shares": {"Si": 0.0, "O": 0.43, "Hf": 0.52, "Pm": 0.04}, "threshold_shift_V": -0.034, "largest_force_left_eV_per_angstrom": 0.11, "dopants": {"Pm": {"effective_coordination_number": 3.83, "oxygen_bond_angstrom": 2.29, "share_of_its_oxygens_on_Si": 0.27, "share_of_its_oxygens_on_Hf": 0.8}}, "Si_O_Si_bridges": 43, "oxygens_on_one_Si": 10, "O_O_bonds": 0}, "structure_from_the_learned_potentials": {"cell_angstrom": [10.5, 10.5, 28.0], "elements": "Si O Si Si Si O O O O Si O O Si O O O O O Si O O Si O O Si Si O Si O Si O O O O Si O O Si O Si O O O Si Si O Si Si Si O Si O O O Si O O O O O O O O Si O O O O O Si O O Hf O Hf O O O O O O Hf O O O Hf Hf O Hf O O Hf Hf Hf O O Hf O Hf O O Hf Hf Hf O Hf O O O Hf O O Hf Hf Hf O O O O O O Hf O O Hf O O O O O O O O O O Hf O O Hf Hf O O O O O Pm O O O Pm O O Pm Pm", "tags": "0000100111000100000111001101100111011011100001101100001110011011110010002212121222122121222221112111211221222211221221211221112222211111121111111111111111", "positions_angstrom": [[8.664, 9.329, 6.293], [10.185, 8.838, 6.232], [7.684, 6.596, 6.146], [7.259, 2.282, 8.572], [7.603, 8.813, 11.657], [2.057, 10.131, 6.214], [5.978, 1.662, 7.778], [0.226, 6.632, 12.267], [3.831, 7.812, 12.104], [2.893, 2.477, 9.07], [9.453, 3.037, 5.299], [3.985, 9.291, 7.689], [4.941, 5.082, 6.319], [10.204, 10.06, 9.997], [10.035, 4.465, 7.548], [1.264, 8.725, 8.278], [8.048, 9.364, 7.813], [1.68, 3.224, 8.345], [7.469, 8.053, 8.613], [4.005, 10.315, 12.876], [3.59, 7.296, 9.513], [3.531, 4.189, 11.471], [6.226, 5.941, 5.803], [8.746, 0.332, 5.683], [5.268, 4.266, 9.144], [2.872, 7.174, 10.971], [8.416, 2.32, 7.457], [9.15, 0.65, 10.644], [4.329, 3.056, 8.753], [5.539, 1.998, 6.232], [4.389, 0.881, 5.962], [1.795, 4.524, 15.212], [10.016, 7.365, 9.844], [8.08, 1.541, 9.767], [3.386, 0.126, 7.004], [2.792, 2.926, 10.662], [0.451, 4.994, 9.972], [2.026, 5.938, 6.167], [8.063, 10.352, 11.52], [4.62, 9.23, 11.887], [6.809, 3.709, 9.209], [6.88, 1.986, 5.31], [7.811, 8.13, 5.545], [4.512, 8.522, 8.99], [0.859, 4.606, 8.462], [9.937, 1.713, 11.602], [9.817, 1.482, 13.277], [1.22, 8.806, 6.656], [10.066, 6.045, 10.9], [4.968, 4.642, 10.686], [9.922, 4.499, 5.919], [8.8, 5.603, 5.524], [1.813, 5.718, 7.768], [5.887, 7.891, 8.472], [0.344, 3.751, 15.171], [0.325, 2.491, 14.118], [6.148, 8.922, 12.339], [4.932, 5.23, 7.923], [3.539, 5.602, 5.701], [1.647, 8.319, 10.857], [3.989, 3.698, 12.9], [0.9, 5.006, 5.403], [4.666, 9.542, 10.273], [0.51, 8.636, 9.702], [7.638, 8.134, 10.207], [8.508, 8.177, 12.79], [4.967, 3.49, 6.008], [1.839, 7.519, 5.914], [10.126, 10.413, 13.505], [8.409, 1.913, 5.886], [7.998, 6.759, 7.761], [3.024, 1.074, 8.247], [6.23, 5.212, 21.175], [7.341, 3.462, 20.884], [7.1, 1.743, 17.382], [10.062, 10.46, 20.687], [5.886, 3.777, 16.781], [7.672, 1.713, 22.698], [3.705, 5.571, 17.995], [4.863, 1.709, 22.65], [10.062, 3.455, 20.683], [3.565, 10.459, 22.274], [8.693, 5.29, 11.27], [2.093, 10.458, 20.882], [7.343, 10.464, 20.885], [10.469, 8.353, 13.33], [0.978, 1.709, 21.164], [3.188, 3.123, 17.439], [0.98, 8.709, 21.166], [2.421, 8.71, 22.696], [2.42, 1.712, 22.69], [8.817, 3.459, 22.272], [0.979, 5.208, 21.165], [9.777, 3.345, 18.548], [8.872, 5.501, 18.44], [8.873, 8.274, 18.407], [6.23, 8.713, 21.173], [5.89, 2.047, 18.917], [7.616, 4.752, 15.827], [9.507, 4.648, 15.019], [4.814, 10.462, 20.69], [1.026, 8.608, 16.202], [2.055, 4.918, 17.231], [8.817, 10.462, 22.273], [7.674, 5.21, 22.701], [2.089, 1.355, 17.391], [10.115, 1.71, 22.643], [4.864, 5.211, 22.649], [2.092, 6.959, 20.883], [6.227, 1.712, 21.174], [1.782, 8.767, 14.318], [3.3, 0.351, 18.367], [3.566, 6.958, 22.275], [3.563, 3.459, 22.274], [9.622, 10.316, 18.503], [10.06, 6.958, 20.683], [4.863, 8.709, 22.646], [0.876, 8.69, 19.01], [2.42, 5.209, 22.695], [6.204, 5.295, 19.096], [8.365, 3.266, 17.035], [8.819, 6.96, 22.274], [7.673, 8.716, 22.7], [0.763, 1.795, 18.978], [4.867, 3.886, 18.506], [8.134, 10.49, 17.068], [4.812, 6.96, 20.69], [10.115, 5.207, 22.64], [4.812, 3.46, 20.691], [2.092, 3.461, 20.878], [10.115, 8.705, 22.642], [0.873, 4.996, 18.97], [0.489, 3.25, 16.811], [6.085, 8.473, 18.992], [6.193, 1.34, 15.632], [10.337, 6.879, 18.646], [1.012, 6.731, 17.0], [7.342, 6.963, 20.89], [7.216, 6.941, 18.379], [3.61, 9.752, 14.821], [3.036, 1.027, 15.53], [9.865, 8.129, 15.153], [2.992, 8.756, 16.566], [7.12, 6.552, 16.474], [8.722, 1.63, 18.886], [7.414, 9.918, 14.856], [0.49, 10.425, 16.978], [2.685, 5.6, 11.33], [6.633, 4.345, 14.185], [3.77, 8.732, 18.733], [8.292, 1.902, 13.595], [5.404, 9.168, 15.181], [4.533, 2.906, 14.969], [7.486, 3.728, 12.212]]}, "structure_after_r2SCAN": {"cell_angstrom": [10.5, 10.5, 28.0], "elements": "Si O Si Si Si O O O O Si O O Si O O O O O Si O O Si O O Si Si O Si O Si O O O O Si O O Si O Si O O O Si Si O Si Si Si O Si O O O Si O O O O O O O O Si O O O O O Si O O Hf O Hf O O O O O O Hf O O O Hf Hf O Hf O O Hf Hf Hf O O Hf O Hf O O Hf Hf Hf O Hf O O O Hf O O Hf Hf Hf O O O O O O Hf O O Hf O O O O O O O O O O Hf O O Hf Hf O O O O O Pm O O O Pm O O Pm Pm", "tags": "0000100111000100000111001101100111011011100001101100001110011011110010002212121222122121222221112111211221222211221221211221112222211111121111111111111111", "positions_angstrom": [[8.664, 9.329, 6.293], [10.185, 8.838, 6.232], [7.684, 6.596, 6.146], [7.259, 2.282, 8.572], [7.607, 8.76, 11.629], [2.057, 10.131, 6.214], [5.978, 1.662, 7.778], [0.196, 6.568, 12.238], [3.847, 7.82, 12.084], [2.89, 2.474, 9.064], [9.453, 3.037, 5.299], [3.985, 9.291, 7.689], [4.941, 5.082, 6.319], [10.193, 10.013, 9.91], [10.035, 4.465, 7.548], [1.264, 8.725, 8.278], [8.048, 9.364, 7.813], [1.68, 3.224, 8.345], [7.469, 8.053, 8.613], [4.005, 10.334, 12.823], [3.592, 7.296, 9.511], [3.494, 4.163, 11.481], [6.226, 5.941, 5.803], [8.746, 0.332, 5.683], [5.251, 4.262, 9.153], [2.875, 7.164, 10.97], [8.416, 2.32, 7.457], [9.157, 0.598, 10.564], [4.321, 3.058, 8.733], [5.539, 1.998, 6.232], [4.389, 0.881, 5.962], [1.681, 4.482, 15.026], [10.024, 7.313, 9.813], [8.049, 1.529, 9.767], [3.386, 0.126, 7.004], [2.782, 2.903, 10.648], [0.458, 4.951, 9.975], [2.026, 5.938, 6.167], [8.088, 10.28, 11.431], [4.624, 9.242, 11.854], [6.796, 3.696, 9.229], [6.88, 1.986, 5.31], [7.811, 8.13, 5.545], [4.512, 8.522, 8.99], [0.859, 4.606, 8.462], [9.983, 1.65, 11.485], [9.832, 1.384, 13.141], [1.22, 8.806, 6.656], [10.042, 5.99, 10.876], [4.949, 4.592, 10.706], [9.922, 4.499, 5.919], [8.8, 5.603, 5.524], [1.813, 5.718, 7.768], [5.887, 7.891, 8.472], [0.268, 3.668, 14.98], [0.331, 2.382, 13.973], [6.156, 8.946, 12.295], [4.932, 5.23, 7.923], [3.539, 5.602, 5.701], [1.636, 8.291, 10.856], [3.87, 3.647, 12.911], [0.9, 5.006, 5.403], [4.664, 9.561, 10.247], [0.508, 8.59, 9.691], [7.647, 8.043, 10.203], [8.465, 8.146, 12.806], [4.967, 3.49, 6.008], [1.839, 7.519, 5.914], [10.141, 10.322, 13.374], [8.409, 1.913, 5.886], [7.998, 6.759, 7.761], [3.024, 1.074, 8.247], [6.108, 5.016, 20.936], [7.22, 3.266, 20.646], [7.01, 1.56, 17.15], [9.941, 10.264, 20.448], [5.802, 3.573, 16.562], [7.551, 1.517, 22.46], [3.606, 5.376, 17.86], [4.742, 1.514, 22.412], [9.94, 3.259, 20.444], [3.444, 10.264, 22.035], [8.668, 5.234, 11.21], [1.972, 10.263, 20.643], [7.222, 10.268, 20.646], [10.458, 8.277, 13.314], [0.856, 1.513, 20.925], [3.125, 2.984, 17.144], [0.858, 8.514, 20.928], [2.3, 8.515, 22.458], [2.299, 1.516, 22.451], [8.696, 3.264, 22.033], [0.858, 5.012, 20.926], [9.666, 3.168, 18.317], [8.741, 5.319, 18.176], [8.737, 8.093, 18.217], [6.109, 8.518, 20.934], [5.808, 1.852, 18.692], [7.505, 4.566, 15.616], [9.394, 4.501, 14.794], [4.692, 10.266, 20.452], [1.048, 8.469, 16.164], [1.969, 4.778, 17.046], [8.695, 10.266, 22.035], [7.553, 5.015, 22.462], [1.992, 1.245, 17.167], [9.994, 1.515, 22.404], [4.742, 5.015, 22.411], [1.97, 6.764, 20.644], [6.106, 1.517, 20.935], [1.789, 8.621, 14.257], [3.192, 0.308, 18.206], [3.445, 6.763, 22.036], [3.442, 3.264, 22.035], [9.505, 10.14, 18.263], [9.939, 6.763, 20.444], [4.742, 8.513, 22.408], [0.776, 8.507, 18.736], [2.299, 5.014, 22.457], [6.11, 5.093, 18.862], [8.283, 3.067, 16.791], [8.698, 6.764, 22.036], [7.552, 8.52, 22.462], [0.655, 1.651, 18.758], [4.769, 3.696, 18.284], [8.046, 10.303, 16.816], [4.691, 6.764, 20.451], [9.994, 5.012, 22.401], [4.691, 3.264, 20.453], [1.971, 3.266, 20.64], [9.994, 8.509, 22.404], [0.744, 4.814, 18.757], [0.402, 3.134, 16.602], [5.928, 8.303, 18.759], [6.131, 1.161, 15.374], [10.188, 6.683, 18.412], [0.95, 6.565, 16.834], [7.22, 6.767, 20.652], [7.064, 6.77, 18.14], [3.618, 9.584, 14.727], [3.028, 0.878, 15.375], [9.859, 8.069, 15.125], [3.016, 8.631, 16.506], [6.966, 6.356, 16.257], [8.612, 1.439, 18.648], [7.354, 9.798, 14.676], [0.417, 10.309, 16.791], [2.686, 5.595, 11.324], [6.554, 4.12, 13.973], [3.682, 8.733, 18.644], [8.296, 1.8, 13.417], [5.401, 8.96, 15.014], [4.474, 2.694, 14.841], [7.538, 3.593, 12.095]]}, "notes_on_the_results": {"known_limit": "Where our DFT code holds a lanthanide's 4f shell in the core, it uses pslibrary's PAW files with an added f projector. That projector was set by agreement with VASP, so a repeat in VASP isn't wholly independent. "}, "run_times": ["melt and quench of 2 cells with the learned potential PET-MAD, 64 runs (154 atoms): 2,827 to 5,290 s each on 4 vCPUs (AMD EPYC).", "r²SCAN relaxation in our DFT code, 128 runs (154 atoms): 116 to 854 s each on 16 vCPUs (AMD EPYC, Intel Xeon).", "HSE06 single point in our DFT code, 4 runs (154 atoms): 492 to 603 s each on 16 vCPUs (AMD EPYC)."]}